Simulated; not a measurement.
{"formula": "SrAgAs", "space_group": "P6_3/mmc", "property": "Seebeck coefficient against doping and temperature", "of": {"carriers": "electrons"}, "method": {"name": "Boltzmann equation at a constant relaxation time, on r²SCAN's bands with spin–orbit coupling", "program": "The DFT code and BoltzTraP2 26.3.1", "known_error": "In our tests on six undoped semimetals at 300 K, it had the wrong sign in four, and missed the measured coefficients by 9 to 177 μV/K. In later tests with the DFT code on ScAs and WSi₂, whose bands overlap by over 1 eV, it had the right signs, and missed their small coefficients by up to 7 μV/K. In our tests on 18 doped crystals with gaps under 1 eV in r²SCAN, it missed 76 measured coefficients by 24 μV/K in the median, and nine in ten by under 100."}, "notes": ["BoltzTraP2 interpolated the bands from 68 k-points that symmetry leaves distinct, and misses further points near the edges by about 6 meV.", "The undoped values hang on the gap, and the coefficient above all on the assumption that electrons and holes have the same relaxation time.", "Each mass is that of one parabolic band with as many electrons and the same conductivity or Seebeck coefficient. Those are of the electrons alone, and count the undoped crystal's own among them.", "The values without an axis are for grains of all orientations side by side.", "While one sign of carrier conducts, the coefficient depends on how the relaxation time changes with energy, and not on its length. The second set of values has scattering in proportion to the density of states, which in doped crystals missed measurements by more, nearly always falling short, and sometimes had the wrong sign.", "Doping only moves the Fermi level in the static crystal's bands, which is crude at 10²¹ per cm³. Phonon drag and polarons are left out, and whether the crystal can be so doped or so heated isn't calculated."], "caution": "Some of these results are doubtful; see the notes after them.", "structure": {"cell": {"a": 4.537, "c": 8.379}, "sites": [["Sr", "2a", 0, 0, 0], ["Ag", "2c", "1/3", "2/3", 0.25], ["As", "2d", "1/3", "2/3", 0.75]], "relaxed_in": "r²SCAN", "starting_structure": "a measured one from the Crystallography Open Database"}, "values": {"net_doping_per_cm3": [1e+18, 1e+19, 1e+20, 1e+21], "seebeck_coefficient_microvolt_per_K": {"300 K": [-107, -43, -71, null], "600 K": [-108, -102, -123, null], "900 K": [-60, -148, -178, null]}, "seebeck_coefficient_with_scattering_by_density_of_states_microvolt_per_K": {"300 K": [-48, 9, 86, null], "600 K": [-75, 2, 65, null], "900 K": [-71, -34, 43, null]}, "seebeck_coefficient_by_axis_microvolt_per_K": {"a": {"300 K": [-106, -42, -71, null], "600 K": [-109, -100, -123, null], "900 K": [-61, -147, -177, null]}, "c": {"300 K": [-124, -58, -71, null], "600 K": [-105, -124, -118, null], "900 K": [-46, -165, -184, null]}}, "conductivity_over_relaxation_time_1e18_per_ohm_m_s": {"300 K": [0.77, 3.4, 13, null], "600 K": [0.96, 3.0, 12, null], "900 K": [1.7, 2.5, 9.7, null]}, "conductivity_over_relaxation_time_by_axis_1e18_per_ohm_m_s": {"a": {"300 K": [1.1, 4.8, 18, null], "600 K": [1.4, 4.3, 16, null], "900 K": [2.4, 3.5, 14, null]}, "c": {"300 K": [0.093, 0.62, 3.0, null], "600 K": [0.14, 0.55, 2.5, null], "900 K": [0.31, 0.46, 2.0, null]}}, "undoped_seebeck_coefficient_microvolt_per_K": {"300 K": -117, "600 K": -74, "900 K": -41}, "undoped_seebeck_coefficient_with_scattering_by_density_of_states_microvolt_per_K": {"300 K": -155, "600 K": -95, "900 K": -76}, "undoped_seebeck_coefficient_by_axis_microvolt_per_K": {"a": {"300 K": -118, "600 K": -75, "900 K": -42}, "c": {"300 K": -79, "600 K": -41, "900 K": -22}}, "undoped_conductivity_over_relaxation_time_1e18_per_ohm_m_s": {"300 K": 0.18, "600 K": 0.79, "900 K": 1.7}, "undoped_conductivity_over_relaxation_time_by_axis_1e18_per_ohm_m_s": {"a": {"300 K": 0.26, "600 K": 1.1, "900 K": 2.3}, "c": {"300 K": 0.021, "600 K": 0.12, "900 K": 0.31}}, "undoped_carriers_of_each_sign_per_cm3": {"300 K": 1.5e+17, "600 K": 1.2e+18, "900 K": 4.4e+18}, "fermi_level_above_the_conduction_band_bottom_eV": {"300 K": [0.07, 0.24, 0.47, null], "600 K": [0.06, 0.21, 0.42, null], "900 K": [0.06, 0.14, 0.35, null]}, "conductivity_mass_in_electron_masses": {"300 K": [0.037, 0.083, 0.21, null], "600 K": [0.055, 0.093, 0.24, null], "900 K": [0.11, 0.14, 0.29, null]}, "seebeck_mass_in_electron_masses": {"300 K": [0.04, 0.068, 0.52, null], "600 K": [0.053, 0.087, 0.5, null], "900 K": [0.12, 0.15, 0.57, null]}, "highest_power_factor_over_relaxation_time_1e10_W_per_m_K2_s": {"300 K": 9.0, "600 K": 32, "900 K": 71}, "doping_at_that_power_factor_per_cm3": {"300 K": 2e+20, "600 K": 3e+20, "900 K": 5e+20}, "seebeck_coefficient_at_that_power_factor_microvolt_per_K": {"300 K": -71, "600 K": -121, "900 K": -159}, "with_a_coefficient_of_at_least_100_microvolt_per_K": {"highest_power_factor_over_relaxation_time_1e10_W_per_m_K2_s": {"300 K": 0.9}, "doping_at_that_power_factor_per_cm3": {"300 K": 7e+17}, "seebeck_coefficient_at_that_power_factor_microvolt_per_K": {"300 K": -124}}, "gap_of_these_bands_eV": 0.06}, "ground_state": {"method": "r²SCAN", "program": "dft", "energy_above_hull_meV_per_atom": 0, "magnetic_order": "none"}, "notes_on_the_results": {"notes": ["The undoped crystal's own electrons and holes change the coefficient by 10 μV/K or more up to 10¹⁸ per cm³ at 600 K and up to 10¹⁹ at 900 K, and the second set's often at heavier doping and lower temperature too. Those values hang on the gap, and on giving electrons and holes the same relaxation time. r²SCAN usually makes a gap too narrow. HSE06 gives these bands a gap of 0.32 eV.", "The bands have a gap of 0.06 eV, against a gap of 0.10 eV without spin–orbit coupling. A narrow gap or an overlap can change much with the method, and these results with it.", "Within 0.3 eV of their bottom, the conduction bands have minima at Γ (one valley).", "A null Seebeck coefficient at one doping is where the Fermi level would lie over 0.5 eV beyond the gap, which wasn't calculated.", "The highest power factor is sought among the dopings of 10¹⁷ to 10²¹ per cm³ that give the coefficient the carriers' own sign, and leave the Fermi level within 0.5 eV of the gap. At 300, 600 and 900 K it is still rising at one of those limits. At 300 K its coefficient is under 100 μV/K in size, so the carriers' own conduction of heat would leave a poor thermoelectric.", "The remaining notes are on the crystal's structure and ground state.", "Learned potentials relaxed some other structures of this formula and put them higher, and DFT didn't calculate them, so one may still be lower.", "In r²SCAN, a gap as narrow as this crystal's is often half the real one, or less."]}, "run_times": {"this_property": ["r²SCAN+SOC single point with band energies, 2 runs (6 atoms, 196 k-points): 9 s (bands at 30 k-points) and 12 s (bands at 42 k-points) on 16 vCPUs (AMD EPYC).", "r²SCAN+SOC single point with band energies, 2 runs (6 atoms, 196 k-points, bands at 12 k-points): 16 to 17 s each on 4 vCPUs (AMD EPYC).", "BoltzTraP2, band interpolation and Boltzmann transport (6 atoms, 6 bands, 68 irreducible k-points): 12 s on 4 vCPUs (Intel Xeon).", "BoltzTraP2, band interpolation and search for valleys (6 atoms, 6 bands, 68 irreducible k-points): 8 s on 4 vCPUs (Intel Xeon).", "Together these used 9.1 vCPU-minutes."]}}